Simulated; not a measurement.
{"formula": "Cd(H2PO3)2·H2O", "space_group": "P-1", "property": "effective masses", "method": {"name": "r²SCAN+rVV10 without spin–orbit coupling or phonons, as the bare bands' conductivity masses, averaged over each edge's carriers at 300 K", "program": "The DFT code and BoltzTraP2 26.3.1", "known_error": "We have no test on bands as narrow as its holes', whose masses depend strongly on the functional, and whose real carriers often hop as small polarons, while in our tests the electrons' masses of 12 semiconductors were 8% off HSE06's."}, "notes": ["A carrier's mass is the harmonic mean over directions.", "The distance to the next band is the least at one k-point, among the states within 0.1 eV of the edge.", "Coordinates of k are in the reciprocal axes of the conventional cell.", "The remaining notes are on the crystal's structure and ground state.", "The gap in r²SCAN+rVV10 is typically 20 to 30% too narrow, by our tests."], "structure": {"cell": {"a": 6.739, "b": 7.369, "c": 7.902, "alpha": 113.59, "beta": 111, "gamma": 94.9}, "sites": [["Cd", "2i", 0.0706, 0.2651, 0.3712], ["H", "2i", 0.1368, 0.8435, 0.0646], ["H", "2i", 0.1357, 0.4377, 0.9404], ["H", "2i", 0.31, 0.7698, 0.9758], ["H", "2i", 0.3714, 0.9501, 0.5994], ["H", "2i", 0.3944, 0.2551, 0.1264], ["H", "2i", 0.4841, 0.3104, 0.6987], ["P", "2i", 0.188, 0.2582, 0.8401], ["P", "2i", 0.3888, 0.7477, 0.5311], ["O", "2i", -0.0018, 0.0799, 0.7678], ["O", "2i", 0.1577, 0.7758, 0.9397], ["O", "2i", 0.1908, 0.6217, 0.5213], ["O", "2i", 0.2508, 0.2716, 0.6788], ["O", "2i", 0.3686, 0.6744, 0.3094], ["O", "2i", 0.3888, 0.2529, 0.3262], ["O", "2i", 0.4083, 0.2571, 0.0043]], "relaxed_in": "r²SCAN+rVV10", "starting_structure": "a measured one from the Crystallography Open Database"}, "values": {"electron_mass_mₑ": 1.5, "electron_masses_by_direction_mₑ": {"at 19° from a": 0.87, "at 7° from [111]": 1.5, "at 14° from [01−1]": 4.7}, "electron_mass_within_layers_mₑ": 1.4, "electron_density_of_states_mass_mₑ": 2.6, "effective_density_of_conduction_states_at_300_K_per_cm3": 1.1e+20, "conduction_bottom_at": "near k = (0.05, −0.27, 0.14)", "distance_to_the_next_conduction_band_eV": 0.72, "hole_mass_mₑ": 4.2, "hole_masses_by_direction_mₑ": {"at 22° from [1−10]": 3.0, "at 18° from [101]": 3.5, "at 14° from [110]": 12}, "hole_mass_within_layers_mₑ": 4.8, "hole_density_of_states_mass_mₑ": 6.3, "effective_density_of_valence_states_at_300_K_per_cm3": 4e+20, "valence_top_at": "near k = (0.31, −0.2, 0.1)", "distance_to_the_next_valence_band_eV": 0.02}, "ground_state": {"method": "r²SCAN+rVV10", "program": "dft", "energy_above_hull_meV_per_atom": 9, "magnetic_order": "none"}, "run_times": {"this_property": ["r²SCAN+rVV10 single point with band energies, 6 runs (32 atoms, 36 k-points): from 6 s (bands at 2 k-points) to 25 s (bands at 320 k-points) on 16 vCPUs (AMD EPYC), summing to 1.8 min.", "BoltzTraP2, band interpolation and Boltzmann transport (32 atoms, 7 bands, 593 irreducible k-points): 9 s on 4 vCPUs (Intel Xeon).", "Together these used 29 vCPU-minutes."]}}